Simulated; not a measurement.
{"material": "Al₃Sc(111) on TiB(210) (FeB structure)", "family": "metal films on ceramics with which they would react", "design": {"metal": "Al3Sc(111)", "substrate": "TiB(210)"}, "interface": "Al₃Sc(111) on TiB(210) (FeB structure)", "metal_structure": "L1₂", "model": "A clean film on a clean face, at 0 K. It is strained to a common cell with at least six of its atoms to a layer, and never to a smaller one or a multiple of that, even where the two lattices match, so it usually meets the face at many different sites. The work of adhesion is the work to part them, or twice the metal's surface energy if that is less. The contact angle follows from it by the Young–Dupré equation.", "method": "r²SCAN+rVV10 with PAW at 450 eV, in the DFT code. The learned potential PET-MAD searched for the face's reconstruction and the film's placing, and DFT relaxed the lowest that it found, with the ceramic's lower half held and the film's outer layers rigid. There is no dipole correction. Each material's crystal and surface energy, and an insulator's band edges, were calculated once beforehand, and aren't among this design's timed runs.", "check_against_measurements": {"summary": "This method failed its check. On 45 pairs that would react, changes in the work of adhesion were 1.3 J/m² from those of liquid drops, mostly read at second hand, where 0.45 was allowed and predicting none gives 0.94. Under half of the large changes had the right sign. The drops' works were divided by 0.78, for temperature. A real drop lies on the products of its reaction, while this film lies on the unreacted crystal. The angle was not scored, and the height and any barrier are unchecked.", "properties": {}}, "known_limit": "The work to part is the strained film's, while the metal's surface energy is the unstrained one. The contact angle, the cap on the work of adhesion and any interface energy therefore mix the two, and may be biased where the strain changes the film's area by over 5%, as it does in this cell. The size of that bias wasn't calculated.", "warnings": ["To fit the cell, the film is strained by over 7% in one direction, far more than a thick film would hold. The work to part is that strained film's, while the metal's surface energy, which sets the contact angle and caps the work of adhesion, is the unstrained one.", "The film is perfectly ordered, and none of its elements is let gather at a face. Its contact angle is only formal."], "work_of_adhesion_J_per_m2": 3.0, "work_to_part_J_per_m2": 3.35, "work_to_part_before_sides_relax_J_per_m2": 3.79, "work_to_part_by_PET_MAD_J_per_m2": 3.14, "given_back_as_sides_relax_J_per_m2": {"film": 0.29, "ceramic": 0.15}, "contact_angle_degrees": 0, "metal_surface_energy_J_per_m2": 1.5, "ceramic_surface_energy_mean_of_both_faces_J_per_m2": 3.15, "first_layer_above_highest_ceramic_atom_angstrom": 1.82, "first_layer_to_nearest_ceramic_atom": {"Al–B": {"least_angstrom": 2.29, "mean_angstrom": 2.39, "film_atoms": 9, "film_atoms_near_the_least": 9, "near_means_within_angstrom": 0.35}, "Al–Ti": {"least_angstrom": 2.65, "mean_angstrom": 2.69, "film_atoms": 9, "film_atoms_near_the_least": 9, "near_means_within_angstrom": 0.35}, "Sc–B": {"least_angstrom": 2.52, "mean_angstrom": 2.58, "film_atoms": 3, "film_atoms_near_the_least": 3, "near_means_within_angstrom": 0.35}, "Sc–Ti": {"least_angstrom": 2.81, "mean_angstrom": 2.9, "film_atoms": 3, "film_atoms_near_the_least": 3, "near_means_within_angstrom": 0.35}}, "in_the_top_angstrom_of_a_cell_of_the_bare_face": "4 B and 4 Ti", "area_angstrom2": 78.4, "film_principal_strains": [-0.0048, -0.0893], "angle_as_laid_between_film_shortest_in_plane_bond_and_face_shortest_repeat_degrees": 32.2, "k_mesh": [3, 3, 1], "crystals": ["TiB is indexed in Pnma, with a = 6.091 Å, b = 3.044 Å, c = 4.550 Å, as DFT relaxed it. It started from the Crystallography Open Database's entry 9008946, which PET-MAD relaxed first.", "Al₃Sc is indexed in Pm-3m, with a = 4.079 Å, as DFT relaxed it. It started from the Materials Project's entry mp-2121, which PET-MAD relaxed first."], "structure_relaxed_by_PET_MAD": {"cell_angstrom": [[0.0, -9.1, 0.0], [8.612, -4.55, 0.0], [0.0, 0.0, 27.303]], "elements": ["B", "B", "B", "B", "Ti", "Ti", "Ti", "Ti", "Ti", "Ti", "Ti", "Ti", "B", "B", "B", "B", "B", "B", "B", "B", "Ti", "Ti", "Ti", "Ti", "Ti", "Ti", "Ti", "Ti", "B", "B", "B", "B", "B", "B", "B", "B", "Ti", "Ti", "Ti", "Ti", "Ti", "Ti", "Ti", "Ti", "B", "B", "B", "B", "B", "B", "B", "B", "Ti", "Ti", "Ti", "Ti", "Ti", "Ti", "Ti", "Ti", "B", "B", "B", "B", "Al", "Al", "Al", "Al", "Al", "Al", "Al", "Al", "Al", "Sc", "Sc", "Sc", "Al", "Al", "Al", "Al", "Al", "Al", "Al", "Al", "Al", "Sc", "Sc", "Sc", "Al", "Al", "Al", "Al", "Al", "Al", "Al", "Al", "Al", "Sc", "Sc", "Sc", "Al", "Al", "Al", "Al", "Al", "Al", "Al", "Al", "Al", "Sc", "Sc", "Sc"], "positions_angstrom": [[6.093, -7.316, 5.5], [6.093, -11.866, 5.5], [1.787, -8.608, 5.5], [1.787, -4.058, 5.5], [4.084, -8.53, 5.612], [4.084, -3.98, 5.612], [8.39, -7.394, 5.612], [8.39, -11.944, 5.612], [6.656, -5.115, 6.034], [6.656, -9.665, 6.034], [2.35, -6.26, 6.034], [2.35, -1.71, 6.034], [4.745, -6.395, 6.2], [4.745, -10.944, 6.2], [0.439, -4.98, 6.2], [0.439, -0.43, 6.2], [3.895, -7.274, 7.527], [3.895, -2.724, 7.527], [8.202, -8.651, 7.527], [8.202, -13.201, 7.527], [1.931, -8.539, 7.739], [1.931, -3.989, 7.739], [6.238, -7.386, 7.739], [6.238, -11.936, 7.739], [4.535, -5.107, 8.168], [4.535, -9.657, 8.168], [0.228, -6.268, 8.168], [0.228, -1.718, 8.168], [6.87, -5.004, 8.35], [6.87, -9.554, 8.35], [2.564, -6.37, 8.35], [2.564, -1.82, 8.35], [1.754, -7.28, 9.691], [1.757, -2.736, 9.713], [6.059, -8.642, 9.701], [6.053, -4.089, 9.704], [8.395, -8.518, 9.871], [8.394, -13.071, 9.873], [4.088, -7.401, 9.879], [4.086, -2.854, 9.9], [2.386, -5.129, 10.349], [2.397, -9.687, 10.331], [6.687, -6.242, 10.31], [6.689, -10.796, 10.334], [4.719, -5.012, 10.525], [4.74, -9.571, 10.517], [0.422, -6.354, 10.497], [0.43, -1.811, 10.512], [3.904, -8.71, 11.839], [3.894, -4.177, 11.933], [8.195, -7.198, 11.832], [8.204, -11.761, 11.822], [6.231, -8.511, 12.069], [6.215, -3.971, 12.064], [1.93, -7.422, 12.02], [1.932, -2.838, 12.146], [0.19, -4.981, 12.324], [0.214, -0.438, 12.342], [4.496, -6.361, 12.371], [4.538, -10.907, 12.394], [6.858, -6.21, 12.572], [6.921, -10.777, 12.686], [2.572, -5.148, 12.684], [2.588, -9.649, 12.638], [10.048, -18.16, 14.621], [4.246, -18.011, 14.118], [7.232, -13.822, 14.568], [8.523, -16.116, 14.079], [11.426, -20.418, 14.579], [5.892, -11.541, 14.603], [11.538, -15.848, 14.613], [5.788, -15.999, 14.645], [8.618, -20.674, 14.042], [7.162, -18.38, 14.806], [10.063, -13.716, 14.84], [4.261, -13.594, 14.57], [7.203, -19.851, 17.075], [10.098, -15.286, 17.075], [4.337, -15.246, 17.033], [5.763, -17.526, 17.057], [8.63, -12.999, 17.074], [11.524, -17.529, 17.027], [8.648, -17.554, 17.059], [11.541, -22.062, 17.041], [5.767, -13.016, 17.028], [4.356, -10.696, 17.006], [7.237, -15.286, 17.038], [10.064, -19.81, 17.035], [7.21, -16.81, 19.447], [10.081, -21.359, 19.447], [4.339, -12.26, 19.447], [8.645, -19.084, 19.447], [11.516, -14.534, 19.447], [5.775, -14.534, 19.447], [5.775, -19.084, 19.447], [8.645, -14.534, 19.447], [11.516, -19.084, 19.447], [10.081, -16.81, 19.447], [4.339, -16.81, 19.447], [7.21, -12.26, 19.447], [10.081, -18.326, 21.803], [4.339, -18.326, 21.803], [7.21, -13.776, 21.803], [8.645, -16.051, 21.803], [11.516, -20.601, 21.803], [5.775, -11.501, 21.803], [11.516, -16.051, 21.803], [5.775, -16.051, 21.803], [8.645, -20.601, 21.803], [7.21, -18.326, 21.803], [10.081, -13.776, 21.803], [4.339, -13.776, 21.803]]}, "structure_relaxed_by_DFT": {"cell_angstrom": [[0.0, -9.1, 0.0], [8.612, -4.55, 0.0], [0.0, 0.0, 27.303]], "elements": ["B", "B", "B", "B", "Ti", "Ti", "Ti", "Ti", "Ti", "Ti", "Ti", "Ti", "B", "B", "B", "B", "B", "B", "B", "B", "Ti", "Ti", "Ti", "Ti", "Ti", "Ti", "Ti", "Ti", "B", "B", "B", "B", "B", "B", "B", "B", "Ti", "Ti", "Ti", "Ti", "Ti", "Ti", "Ti", "Ti", "B", "B", "B", "B", "B", "B", "B", "B", "Ti", "Ti", "Ti", "Ti", "Ti", "Ti", "Ti", "Ti", "B", "B", "B", "B", "Al", "Al", "Al", "Al", "Al", "Al", "Al", "Al", "Al", "Sc", "Sc", "Sc", "Al", "Al", "Al", "Al", "Al", "Al", "Al", "Al", "Al", "Sc", "Sc", "Sc", "Al", "Al", "Al", "Al", "Al", "Al", "Al", "Al", "Al", "Sc", "Sc", "Sc", "Al", "Al", "Al", "Al", "Al", "Al", "Al", "Al", "Al", "Sc", "Sc", "Sc"], "positions_angstrom": [[6.093, -7.316, 5.5], [6.093, -11.866, 5.5], [1.787, -8.608, 5.5], [1.787, -4.058, 5.5], [4.084, -8.53, 5.612], [4.084, -3.98, 5.612], [8.39, -7.394, 5.612], [8.39, -11.944, 5.612], [6.656, -5.115, 6.034], [6.656, -9.665, 6.034], [2.35, -6.26, 6.034], [2.35, -1.71, 6.034], [4.745, -6.395, 6.2], [4.745, -10.944, 6.2], [0.439, -4.98, 6.2], [0.439, -0.43, 6.2], [3.895, -7.274, 7.527], [3.895, -2.724, 7.527], [8.202, -8.651, 7.527], [8.202, -13.201, 7.527], [1.931, -8.539, 7.739], [1.931, -3.989, 7.739], [6.238, -7.386, 7.739], [6.238, -11.936, 7.739], [4.535, -5.107, 8.168], [4.535, -9.657, 8.168], [0.228, -6.268, 8.168], [0.228, -1.718, 8.168], [6.87, -5.004, 8.35], [6.87, -9.554, 8.35], [2.564, -6.37, 8.35], [2.564, -1.82, 8.35], [1.736, -7.278, 9.689], [1.744, -2.739, 9.713], [6.041, -8.65, 9.695], [6.039, -4.095, 9.699], [8.364, -8.52, 9.876], [8.367, -13.073, 9.875], [4.06, -7.405, 9.878], [4.064, -2.857, 9.895], [2.368, -5.12, 10.363], [2.37, -9.683, 10.345], [6.668, -6.252, 10.326], [6.669, -10.803, 10.347], [4.707, -5.007, 10.514], [4.726, -9.571, 10.506], [0.411, -6.367, 10.488], [0.413, -1.817, 10.501], [3.891, -8.714, 11.81], [3.888, -4.167, 11.921], [8.185, -7.199, 11.829], [8.194, -11.763, 11.819], [6.228, -8.502, 12.026], [6.21, -3.972, 12.028], [1.925, -7.437, 12.008], [1.917, -2.845, 12.111], [0.184, -5.002, 12.308], [0.201, -0.457, 12.341], [4.504, -6.348, 12.35], [4.53, -10.901, 12.396], [6.847, -6.213, 12.577], [6.905, -10.77, 12.674], [2.557, -5.151, 12.67], [2.576, -9.662, 12.626], [10.033, -18.178, 14.599], [4.208, -17.985, 14.1], [7.23, -13.83, 14.542], [8.53, -16.099, 14.108], [11.42, -20.388, 14.54], [5.912, -11.56, 14.583], [11.502, -15.864, 14.597], [5.766, -15.972, 14.64], [8.613, -20.653, 14.079], [7.142, -18.356, 14.772], [10.067, -13.692, 14.826], [4.255, -13.588, 14.558], [7.206, -19.834, 17.048], [10.104, -15.265, 17.061], [4.338, -15.232, 17.024], [5.776, -17.51, 17.058], [8.636, -12.989, 17.07], [11.522, -17.51, 17.023], [8.653, -17.538, 17.039], [11.544, -22.048, 17.045], [5.776, -13.002, 17.021], [4.367, -10.682, 16.939], [7.241, -15.28, 16.995], [10.077, -19.8, 16.979], [7.216, -16.799, 19.424], [10.087, -21.349, 19.424], [4.345, -12.249, 19.424], [8.651, -19.074, 19.424], [11.522, -14.524, 19.424], [5.781, -14.524, 19.424], [5.781, -19.074, 19.424], [8.651, -14.524, 19.424], [11.522, -19.074, 19.424], [10.087, -16.799, 19.424], [4.345, -16.799, 19.424], [7.216, -12.249, 19.424], [10.087, -18.316, 21.779], [4.345, -18.316, 21.779], [7.216, -13.766, 21.779], [8.651, -16.041, 21.779], [11.522, -20.591, 21.779], [5.781, -11.491, 21.779], [11.522, -16.041, 21.779], [5.781, -16.041, 21.779], [8.652, -20.591, 21.779], [7.216, -18.316, 21.779], [10.087, -13.766, 21.779], [4.345, -13.766, 21.779]]}, "work_of_adhesion_is_capped": "The calculated work to part is larger than the metal's own work of cohesion, so the work of adhesion is the latter. The work to part is the interface's, and a margin of under about 0.1 J/m² doesn't settle which would break first.", "notes_on_the_results": {"warnings": ["By PET-MAD's energies of known phases, these two would react, by 0.04 eV an atom. This is their contact before any new phase has grown."]}, "run_times": ["search of a film's placings with PET-MAD (112 atoms): 62 s on 16 vCPUs (AMD EPYC).", "r²SCAN+rVV10 relaxation of a slab, 5 runs (48 to 112 atoms): 47 to 171 s each on 16 vCPUs (AMD EPYC, Intel Xeon)."]}